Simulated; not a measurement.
{"formula": "NH4ZrSnF7", "space_group": "Pmna", "property": "Bader charges", "method": {"name": "r²SCAN, with Bader's analysis of the density", "program": "our DFT code", "known_error": "In our tests on over 100 crystals, our DFT code's and VASP's mean charges of an element differed by 0.01 e in the median, and by about 0.3 e at most, in perchlorates, where our DFT code's match a calculation with all the electrons."}, "notes": ["A Bader charge is not an oxidation state: in a salt it's usually smaller, and in an alloy it also counts how the atoms share the space.", "Our own script averages the atoms' charges, and gives any maximum of the density on a bond between two like atoms of a non-metal or metalloid to those atoms.", "The values leave out spin–orbit coupling.", "The remaining notes are on the crystal's structure and ground state.", "The gap of a halide in r²SCAN is typically 25 to 35% too narrow, by our tests."], "values": {"mean_charges_e": {"N": -1.16, "H": 0.51, "Zr": 2.9, "Sn": 1.62, "F": -0.77}, "mean_basin_volumes_Å3": {"N": 15.7, "H": 2.5, "Zr": 9.3, "Sn": 24.0, "F": 14.2}}, "structure": {"cell": {"a": 8.429, "b": 6.072, "c": 12.407}, "sites": [["N", "4g", 0.25, 0.2741, 0.25], ["H", "8i", 0.1566, 0.179, 0.2239], ["H", "8i", 0.213, 0.3729, 0.3115], ["Zr", "4h", 0, 0.251, 0.9173], ["Sn", "4h", 0, 0.2597, 0.5911], ["F", "4e", 0.1414, 0, 0], ["F", "4h", 0, -0.0021, 0.8092], ["F", "4h", 0, 0.3757, 0.073], ["F", "4h", 0, 0.3917, 0.4152], ["F", "4h", 0, 0.389, 0.76], ["F", "8i", 0.2338, 0.3428, 0.8963]], "relaxed_in": "r²SCAN", "starting_structure": "a measured one from the Crystallography Open Database"}, "ground_state": {"method": "r²SCAN", "program": "our DFT code", "energy_above_hull_meV_per_atom": 0, "magnetic_order": "none"}, "run_times": {"this_property": ["Our DFT code, r²SCAN single point with Bader charges (56 atoms, 72 k-points): 27 s on 16 vCPUs (AMD EPYC)."]}}